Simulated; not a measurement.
{"formula": "Eu2Rh5B4", "space_group": "Fmmm", "property": "surface energy and work function", "of": {"face": "(1 1 1)", "termination": "half a plane of Rh, with Eu at 0.63 Å beneath it as cut"}, "method": {"name": "r²SCAN on a slab", "program": "dft", "known_error": "In our r²SCAN tests on four faces of Fe and Ni, work functions were 0.25 to 1.0 eV too low, and Fe's mean surface energy matched measurement; other magnets' are untested."}, "notes": ["The slab was started in the crystal's magnetic order, and no other was tried at the face.", "The surface stress is rough: in our test on one face of a metal, it went from 0.8 to 1.9 N/m with the mesh and the thickness.", "The moments are sizes, for each element's outermost atoms, however deep those lie. Each is within a sphere whose radius is about 0.4 of its atom's shortest bond, so a change in that bond at the face changes the value by that alone.", "The cut leaves half of one plane on each side, and a face that ends in a whole plane can have very different values.", "The slab is bare and stoichiometric. A learned potential (PET-OMat) chose its cut and starting positions, from which r²SCAN relaxed it. A reconstruction may have been missed, and no other thickness was tried.", "The remaining notes are on the crystal's structure and ground state.", "r²SCAN puts Eu's filled 4f levels too high, which narrows the gap of a compound of divalent Eu or closes it, and its volume can be 5% too small. It also binds trivalent Eu too weakly, by about 0.6 eV for each Eu atom beyond its usual error, in our test against measurement.", "r²SCAN can choose the wrong magnetic order in a metal."], "structure": {"cell": {"a": 5.496, "b": 9.929, "c": 11.241}, "sites": [["Eu", "8i", 0, 0, 0.3575], ["Rh", "4a", 0, 0, 0], ["Rh", "8e", 0.25, 0.25, 0], ["Rh", "8f", 0.25, 0.25, 0.25], ["B", "16m", 0, 0.1618, 0.1296]], "relaxed_in": "r²SCAN", "starting_structure": "a measured one from the Crystallography Open Database", "slab": {"atoms": 66, "thickness_A": 13.3, "surface_cell": {"a": 6.26, "b": 11.35, "gamma": 102.3}}}, "values": {"surface_energy_J_per_m2": 1.91, "work_function_eV": 3.16, "tensile_surface_stress_averaged_over_directions_N_per_m": 1.6, "outer_atoms_move_out_from_slab_middle_A": {"Rh": -0.1}, "moment_within_spheres_of_topmost_atoms_μB": {"Eu": 6.82}, "their_moment_within_spheres_in_the_crystal_μB": {"Eu": 6.69}}, "ground_state": {"method": "r²SCAN", "program": "dft", "energy_above_hull_meV_per_atom": 0, "magnetic_order": "ferromagnetic"}, "notes_on_the_results": {"notes": ["The cut breaks 23.1 Eu–Rh (3.08 to 3.26 Å), 11.5 Eu–B (3.19 Å), 11.5 Rh–B (2.12 to 2.19 Å), 11.5 Rh–Rh (2.75 to 2.84 Å) and 5.8 Eu–Eu (3.20 to 3.66 Å) bonds per nm², besides 5.8 Eu–B (3.36 Å) contacts, for the two new faces together.", "Another cut of this face gives 1.93 J/m², as the mean of its two sides."]}, "run_times": {"this_property": ["The learned potential PET-OMat, first guess at the structure, which DFT may not use (11 atoms): 6 s on 4 vCPUs (Intel Xeon).", "The learned potential PET-OMat, screening and relaxations of candidate slabs, 3 runs (at most 96 atoms): from 40 s (1 face) to 2.7 min (13 faces) on 16 vCPUs, summing to 5.3 min.", "r²SCAN relaxation in a fixed cell, 6 runs (spin-polarised, cell with vacuum, 5 steps): from 46 s (22 atoms, 49 k-points) to 5.4 min (66 atoms, 24 k-points) on 16 vCPUs (AMD EPYC), summing to 17 min.", "r²SCAN single point, 11 runs (spin-polarised): from 43 s (11 atoms, 1,200 k-points) to 5.8 min (66 atoms, 45 k-points, cell with vacuum) on 16 vCPUs (AMD EPYC), summing to 26 min.", "Together these used 13 vCPU-hours.", "These runs were for 6 cuts of its faces together."]}}